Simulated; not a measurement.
{"formula": "K3FeO3", "space_group": "C2/m", "property": "electronic permittivity and Born charges", "method": {"name": "HSE06 perturbation theory, with the ions held, on the structure from r²SCAN+U (U = 2.5 eV on Fe), in its magnetic order", "program": "dft", "known_error": "In our tests of HSE06 on 15 magnetic insulators, beside four in which it gave no value or didn't finish, the electronic permittivity was typically 6% from the measured one, and no crystal's mean error was much over 10%, except in two compounds of Eu, whose values were 20 and 51% too high."}, "notes": ["The indices and the reflectance, at normal incidence, hold well below the gap and above the vibrations, and the polarisability is by Clausius and Mossotti's relation. A single permittivity is a mean over directions, and the single index and the reflectance follow from the mean electronic permittivity. The principal indices are listed lowest first, and the birefringence is their spread.", "Tensors have x along a and y in the plane of a and b, and a Born tensor is that of the atom at its site's listed position, with a row for each direction of the field. An element's sites are numbered in the structure's order.", "The structure's stability wasn't tested in HSE06.", "The remaining notes are on the crystal's structure and ground state.", "A real form can lie above another if it is made at high pressure or temperature. DFT can also misrank two forms, as r²SCAN puts rutile above anatase, and hcp Co above bcc.", "In our tests on oxides, the gap in r²SCAN with a U missed measured ones by 0.5 eV on average, and was about as often too wide as too narrow.", "r²SCAN+U can choose the wrong magnetic order, or give one to a crystal that really has none."], "structure": {"cell": {"a": 7.137, "b": 11.074, "c": 6.473, "beta": 102.05}, "sites": [["K", "4g", 0, 0.1885, 0], ["K", "4h", 0, 0.2606, 0.5], ["K", "4i", 0.3736, 0, 0.1457], ["Fe", "4i", 0.1702, 0, 0.6436], ["O", "4i", 0.0978, 0, 0.3353], ["O", "8j", 0.2057, 0.3624, 0.2344]], "relaxed_in": "r²SCAN+U (U = 2.5 eV on Fe)", "starting_structure": "a measured one from the Crystallography Open Database"}, "values": {"electronic_permittivity": 2.86, "refractive_index": 1.69, "principal_refractive_indices": [1.612, 1.698, 1.758], "birefringence": 0.145, "reflectance_below_the_gap": 0.066, "electronic_polarisability_Å3_per_formula_unit": 11.4, "electronic_permittivity_tensor": [[2.86, 0, 0.24], [0, 2.88, 0], [0.24, 0, 2.83]], "born_charges_e": [{"site": "K1", "mean": 1.2, "tensor": [[1.05, 0, 0.02], [0, 1.26, 0], [-0.05, 0, 1.29]]}, {"site": "K2", "mean": 1.11, "tensor": [[1.17, 0, -0.09], [0, 1.22, 0], [-0.01, 0, 0.96]]}, {"site": "K3", "mean": 1.16, "tensor": [[1.34, 0, 0.01], [0, 0.92, 0], [-0.01, 0, 1.21]]}, {"site": "Fe", "mean": 2.18, "tensor": [[2.09, 0, 0.8], [0, 2.32, 0], [0.79, 0, 2.14]]}, {"site": "O1", "mean": -1.82, "tensor": [[-2.16, 0, -0.02], [0, -1.13, 0], [-0.07, 0, -2.17]]}, {"site": "O2", "mean": -1.92, "tensor": [[-1.75, -0.54, -0.36], [-0.41, -2.3, -0.39], [-0.32, -0.47, -1.72]]}]}, "ground_state": {"method": "r²SCAN+U", "program": "dft", "energy_above_hull_meV_per_atom": 10, "magnetic_order": "antiferromagnetic"}, "notes_on_the_results": {"notes": ["The remaining notes are on the crystal's structure and ground state.", "The crystal lies 10 meV per atom above another structure of this formula, one built by analogy in space group Cmc2_1."]}, "run_times": {"this_property": ["HSE06 single point (14 atoms, 16 k-points, spin-polarised): 25 s on 16 vCPUs (AMD EPYC).", "HSE06 DFPT permittivity and Born charges with their ground state (14 atoms, 16 k-points, further k-points of its own for the field's response, spin-polarised): 2.8 min on 32 vCPUs (Intel Xeon).", "Together these used 95 vCPU-minutes."]}}